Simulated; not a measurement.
{"formula": "Na2SrThSe4", "space_group": "P2/m", "property": "relaxed structure and formation energy", "method": {"name": "r²SCAN+rVV10", "program": "our DFT code"}, "notes": ["A learned potential took the relaxation's first steps, and DFT finished it. No distortion of lower symmetry was looked for, except any that an order of spins or orbitals brings, so the crystal may be unstable against one.", "The values with spin–orbit coupling rest on a further run, with no atom moved. All the others leave it out. In our tests on ThN and ThTe, the coupling raised the formation energy by 0.01 eV per atom in our DFT code, but by 0.06 and 0.03 in VASP.", "The hull is built from a list of measured and predicted phases of these elements, in the same method. Most of those were relaxed by a learned potential and then loosely by DFT, which in a few left the potential's cell as it was.", "In our tests the cohesive energies of Th to Cm missed by up to 1 eV per atom.", "A label such as Na1 counts that element's sites, in the structure's order.", "The formation energy is relative to bcc Na, fcc Sr (ferromagnetic in r²SCAN+rVV10, unlike the real metal; the moments lower that metal by about 8 meV per Sr atom), fcc Th and trigonal Se.", "Our list of phases has no other structure of this formula, so none was compared.", "Thorium has no stable isotope, so this crystal is radioactive.", "The gap in r²SCAN+rVV10 is typically 20 to 30% too narrow, by our tests."], "values": {"formation_energy_eV_per_atom": -1.893, "energy_above_hull_meV_per_atom": 24, "cohesive_energy_eV_per_atom": 4.56, "band_gap_eV": 2.33, "gap_is_direct": false, "least_direct_gap_eV": 2.36, "density_g_per_cm3": 5.09, "volume_Å3_per_atom": 27.81, "magnetic_order": "none", "formation_energy_with_spin_orbit_eV_per_atom": -1.892, "band_gap_with_spin_orbit_eV": 2.25, "least_direct_gap_with_spin_orbit_eV": 2.25, "dimensions_of_bonding": 3, "is_polar": false, "nearest_neighbours_Å": {"Th–Se": 2.88, "Na–Se": 2.97, "Sr–Se": 3.06}, "neighbours": {"Na1": "6 Se (4 at 3.12 and 2 at 3.16 Å) [NaSe₆ octahedron]", "Na2": "6 Se (2 at 2.97 and 4 at 3.02 Å) [NaSe₆ octahedron]", "Sr": "6 Se (4 at 3.06 and 2 at 3.07 Å) [SrSe₆ octahedron, angles 85 to 95°]", "Th": "6 Se (2 at 2.88 and 4 at 2.95 Å) [ThSe₆ octahedron, angles 86 to 94°]", "Se1": "1 Th at 2.88 Å, 3 Na (2 at 3.02 and 1 at 3.16 Å) and 2 Sr at 3.06 Å", "Se2": "2 Th at 2.95 Å, 3 Na (1 at 2.97 and 2 at 3.12 Å) and 1 Sr at 3.07 Å"}, "lowest_mixture_of_other_formulas": [{"formula": "Na2ThSe3", "space_group": "C2/m", "share_of_atoms": 0.75, "formation_energy_eV_per_atom": -1.76, "structure_is_from": "Alexandria"}, {"formula": "SrSe", "space_group": "Fm-3m", "share_of_atoms": 0.25, "formation_energy_eV_per_atom": -2.388, "structure_is_from": "the Materials Project"}], "energy_above_that_mixture_meV_per_atom": 24}, "structure": {"cell": {"a": 7.274, "b": 4.33, "c": 7.502, "beta": 109.66}, "sites": [["Na", "1a", 0, 0, 0], ["Na", "1f", 0, 0.5, 0.5], ["Sr", "1e", 0.5, 0.5, 0], ["Th", "1g", 0.5, 0, 0.5], ["Se", "2m", 0.2584, 0, 0.7354], ["Se", "2n", 0.26, 0.5, 0.2672]], "relaxed_in": "r²SCAN+rVV10", "before_relaxation": {"source": "a calculated one from the Alexandria database", "space_group": "P2/m", "cell": {"a": 7.405, "b": 4.371, "c": 7.574, "beta": 109.55}, "sites": [["Na", "1a", 0, 0, 0], ["Na", "1f", 0, 0.5, 0.5], ["Sr", "1e", 0.5, 0.5, 0], ["Th", "1g", 0.5, 0, 0.5], ["Se", "2m", 0.2623, 0, 0.735], ["Se", "2n", 0.2647, 0.5, 0.2702]]}}, "notes_on_the_results": {"notes": ["Through its 6 Se, Na1 shares edges with 6 Na, 4 Sr and 2 Th, and corners with 6 Th. Through its 6 Se, Na2 shares edges with 6 Na, 2 Sr and 4 Th, and corners with 6 Sr. Through its 6 Se, Sr shares edges with 6 Na, 2 Sr and 4 Th, and corners with 6 Na. Through its 6 Se, Th shares edges with 6 Na, 4 Sr and 2 Th, and corners with 6 Na.", "No moments survive from a start with parallel spins.", "The band gap is indirect, from a point near k = (0, 0.12, 0) to Γ. At their nearest, the two edges' k-points lie 0.18 Å⁻¹ apart. The least direct gap lies at Γ. Here k is in the reciprocal axes of the conventional cell."], "on_the_method": {"known_error": "On compounds with a large volume per atom in our tests, it missed measured formation enthalpies by 0.06 eV per atom and volumes by 1.7% on average. Its competing phases and elements may have used any of our builds. Put on one zero, their energies agreed within 0.13 meV per atom in nine of ten, but about one magnetic run in fifty ended in another state."}}, "run_times": {"relaxation_and_ground_state": ["The learned potential PET-MAD, first guess at the structure, which DFT may not use (8 atoms): 14 s on 4 vCPUs (Intel Xeon).", "Our DFT code, r²SCAN+rVV10 single point, 3 runs (8 atoms): from 9 s (168 k-points) to 13 s (48 k-points, spin-polarised) on 4 vCPUs (AMD EPYC), summing to 31 s.", "Our DFT code, r²SCAN+rVV10 relaxation (8 atoms, 48 k-points, 5 steps): 12 s on 4 vCPUs (AMD EPYC).", "Our DFT code, r²SCAN+rVV10 single point with band energies (8 atoms, 48 k-points, bands at 109 k-points): 12 s on 16 vCPUs (Intel Xeon).", "Our DFT code, r²SCAN+rVV10 single point with band energies (8 atoms, 48 k-points, bands at 31 k-points): 21 s on 4 vCPUs (AMD EPYC).", "Our DFT code, r²SCAN+rVV10+SOC single point with band energies (8 atoms, 32 k-points, bands at 13 k-points): 8 s on 16 vCPUs (AMD EPYC).", "Together these used 11 vCPU-minutes."]}}